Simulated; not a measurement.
{"formula": "MnInHfS3", "space_group": "Cmcm", "property": "magnetic moments under pressure", "method": {"name": "r²SCAN, from cells of slightly less and more volume with the shape and atoms relaxed, at 0 K", "program": "dft", "known_error": "In our tests of r²SCAN on three strongly magnetic metals, the net moment's fall with pressure was within 12% of the measured one in two of them, but three times too small in YFe₂, and in 29 crystals whose d ln m/d ln V was 1 or more, another meta-GGA found no magnetic order in half, and typically differed by a factor of two in the rest."}, "notes": ["The values leave out spin–orbit coupling.", "The remaining notes are on the crystal's structure and ground state.", "Without a U, r²SCAN can turn an insulating sulfide or selenide with moments into a metal, as r²SCAN did GaV₄S₈ in our tests, though most such metals had no gap in HSE06 either.", "r²SCAN can give a metal moments that are too large, or that the real one lacks, and can choose the wrong order."], "caution": "The crystal's structure or ground state is in some doubt; see the notes after the results.", "values": {"log_moment_slope_with_log_volume": 0.29, "hydrostatic_bulk_modulus_GPa": 37.6}, "structure": {"cell": {"a": 3.637, "b": 13.741, "c": 10.045}, "sites": [["Mn", "4c", 0, 0.4069, 0.25], ["In", "4c", 0, 0.7282, 0.25], ["Hf", "4a", 0, 0, 0], ["S", "4c", 0, 0.0295, 0.25], ["S", "8f", 0, 0.37, 0.0189]], "relaxed_in": "r²SCAN", "starting_structure": "a calculated one from the Open Quantum Materials Database"}, "ground_state": {"method": "r²SCAN", "program": "dft", "energy_above_hull_meV_per_atom": 121, "magnetic_order": "antiferromagnetic"}, "notes_on_the_results": {"notes": ["With 2% less and more volume (steps of 0.02 in ln V), and the shape and atoms relaxed, in the same magnetic order, the pressure changes by +0.81 and −0.70 GPa, which is a bulk modulus of 37.6 GPa. Each 1% of volume changes a by 0.26%, b by 0.65% and c by 0.09%.", "The integral of the spin density's size, which is 0.81 μB per atom, changes by −0.59% when squeezed and by +0.57% when stretched, so d ln m/d ln V is 0.29.", "The remaining notes are on the crystal's structure and ground state.", "The crystal's relaxation moved far from the starting structure."]}, "run_times": {"this_property": ["r²SCAN relaxation in a fixed cell, 6 runs (24 atoms, 192 k-points, spin-polarised): from 31 s (1 step) to 2.3 min (5 steps) on 16 vCPUs (AMD EPYC), summing to 9.6 min."]}}